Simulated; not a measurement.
{"formula": "HfZr2TiN", "space_group": "P4/mmm", "property": "electric field gradients and quadrupole couplings", "method": {"name": "r²SCAN", "program": "dft", "known_error": "In our tests on 74 crystals, 83 quadrupole couplings of various elements lay typically 10% from the measured ones, and within 25% four times in five, though small ones can be far off."}, "notes": ["The gradients are for atoms at rest. Vzz is the tensor's principal value of largest size. A coupling is the size of eQVzz/h, for the isotope's tabulated quadrupole moment Q (Stone, IAEA, INDC(NDS)-0833, 2021).", "Spin–orbit coupling is left out, which can move the gradients at and beside Hf. In our tests it moved some heavy elements' by next to nothing, and Bi's in Bi₂Se₃ by over half."], "caution": "Some of these results are doubtful; see the notes after them.", "values": {"sites": {"Hf": {"Vzz_1e21_V_per_m2": 8.97, "asymmetry": 0.0, "isotope": "177Hf", "quadrupole_coupling_size_MHz": 731, "highest_NQR_line_MHz": 157}, "Zr": {"Vzz_1e21_V_per_m2": -12.3, "asymmetry": 0.22, "isotope": "91Zr", "quadrupole_coupling_size_MHz": 52.2, "highest_NQR_line_MHz": 15.5}, "Ti": {"Vzz_1e21_V_per_m2": -8.53, "asymmetry": 0.0, "isotope": "49Ti", "quadrupole_coupling_size_MHz": 51.0, "highest_NQR_line_MHz": 10.9}, "N": {"Vzz_1e21_V_per_m2": -1.5, "asymmetry": 0.0, "Vzz_axis": "along c (towards a neighbouring Ti)", "isotope": "14N", "quadrupole_coupling_size_MHz": 0.744, "highest_NQR_line_MHz": 0.558}}}, "structure": {"cell": {"a": 4.607, "c": 4.126}, "sites": [["Hf", "1a", 0, 0, 0], ["Zr", "2e", 0, 0.5, 0.5], ["Ti", "1c", 0.5, 0.5, 0], ["N", "1d", 0.5, 0.5, 0.5]], "relaxed_in": "r²SCAN", "starting_structure": "a calculated one from the Alexandria database"}, "ground_state": {"method": "r²SCAN", "program": "dft", "energy_above_hull_meV_per_atom": 93, "magnetic_order": "none"}, "notes_on_the_results": {"notes": ["By Löwdin's projections, N's p orbital along the axis of Vzz holds 1.45 electrons, and the two across it 1.40 each on average. These counts move charge from anions to cations, so they compare only between sites with like neighbours, and to about 0.03 electron. In our tests an imbalance of under 0.2 electron followed the gradient poorly.", "At Hf, Zr and Ti, a coarser mesh of k-points may change the gradient by up to a quarter, or by 0.04 × 10²¹ V/m² where it is small."]}, "run_times": {"this_property": ["r²SCAN single point with electric field gradients, 2 runs (5 atoms): 21 s (2,178 k-points) and 36 s (4,394 k-points) on 4 vCPUs (AMD EPYC).", "r²SCAN single point (5 atoms, 972 k-points): 16 s on 4 vCPUs (AMD EPYC).", "Together these used 4.9 vCPU-minutes."]}}